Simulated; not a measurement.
{"formula": "Ti4WRu3", "space_group": "P4/mmm", "property": "relaxed structure and formation energy", "method": {"name": "r²SCAN", "program": "dft", "known_error": "On alloys and other crystals with few anions or none in our tests, it missed measured formation enthalpies by 0.05 eV per atom and volumes by 1.5% on average. Its competing phases and elements may have used any of our builds. Put on one zero, their energies agreed within 0.13 meV per atom in nine of ten, but about one magnetic run in fifty ended in another state."}, "notes": ["A learned potential took the relaxation's first steps, and DFT finished it. No distortion of lower symmetry was looked for, except any that an order of spins or orbitals brings, so the crystal may be unstable against one.", "The values with spin–orbit coupling rest on a further run, with no atom moved. All the others leave it out.", "The hull is built from a list of measured and predicted phases of these elements, in the same method. Most of those were relaxed by a learned potential and then loosely by DFT, which in a few left the potential's cell as it was.", "In our tests the cohesive energies of 22 transition metals missed by 0.4 eV per atom on average, and a compound carries its elements' errors in proportion.", "The states at the Fermi level are averaged over about 0.1 eV.", "A label such as Ti1 counts that element's sites, in the structure's order.", "The formation energy is relative to ω-Ti (lower in r²SCAN than its usual form), bcc W and hcp Ru.", "Our list of phases has no other structure of this formula, so none was compared."], "structure": {"cell": {"a": 3.076, "c": 12.502}, "sites": [["Ti", "2g", 0, 0, 0.1315], ["Ti", "2g", 0, 0, 0.3768], ["W", "1c", 0.5, 0.5, 0], ["Ru", "1d", 0.5, 0.5, 0.5], ["Ru", "2h", 0.5, 0.5, 0.256]], "relaxed_in": "r²SCAN", "before_relaxation": {"source": "a calculated one from the Alexandria database", "space_group": "P4/mmm", "cell": {"a": 3.092, "c": 12.543}, "sites": [["Ti", "2g", 0, 0, 0.1307], ["Ti", "2g", 0, 0, 0.3766], ["W", "1c", 0.5, 0.5, 0], ["Ru", "1d", 0.5, 0.5, 0.5], ["Ru", "2h", 0.5, 0.5, 0.2555]]}}, "values": {"formation_energy_eV_per_atom": -0.61, "energy_above_hull_meV_per_atom": 40, "cohesive_energy_eV_per_atom": 6.31, "band_gap_eV": 0.0, "states_at_fermi_level_per_eV_per_atom": 0.43, "unenhanced_sommerfeld_coefficient_mJ_per_K2_per_mol_of_atoms": 1.0, "density_g_per_cm3": 9.52, "volume_Å3_per_atom": 14.79, "magnetic_order": "none", "formation_energy_with_spin_orbit_eV_per_atom": -0.608, "band_gap_with_spin_orbit_eV": 0.0, "states_at_fermi_level_with_spin_orbit_per_eV_per_atom": 0.42, "dimensions_of_bonding": 3, "is_polar": false, "nearest_neighbours_Å": {"Ti–Ru": 2.65, "Ti–W": 2.73}, "neighbours": {"Ti1": "4 Ru at 2.67 Å, 4 W at 2.73 Å and 6 Ti (1 at 3.07, 4 at 3.08 and 1 at 3.29 Å)", "Ti2": "8 Ru (4 at 2.65 and 4 at 2.67 Å) and 6 Ti (1 at 3.07 and 5 at 3.08 Å)", "W": "8 Ti at 2.73 Å, 4 W at 3.08 Å and 2 Ru at 3.20 Å", "Ru1": "8 Ti at 2.67 Å and 6 Ru (2 at 3.05 and 4 at 3.08 Å)", "Ru2": "8 Ti (4 at 2.65 and 4 at 2.67 Å), 5 Ru (1 at 3.05 and 4 at 3.08 Å) and 1 W at 3.20 Å"}, "lowest_mixture_of_other_formulas": [{"formula": "Ti3Ru2", "space_group": "I4/mmm", "share_of_atoms": 0.469, "formation_energy_eV_per_atom": -0.688, "structure_is_from": "our own calculations"}, {"formula": "TiRu", "space_group": "Pm-3m", "share_of_atoms": 0.375, "formation_energy_eV_per_atom": -0.839, "structure_is_from": "the Materials Project"}, {"formula": "TiW4", "space_group": "R-3m", "share_of_atoms": 0.156, "formation_energy_eV_per_atom": -0.085, "structure_is_from": "our own calculations"}], "energy_above_that_mixture_meV_per_atom": 40}, "notes_on_the_results": {"notes": ["No lower state came from starting with parallel or opposed spins."]}, "run_times": {"relaxation_and_ground_state": ["The learned potential PET-MAD, first guess at the structure, which DFT may not use (8 atoms): 19 s on 4 vCPUs (AMD EPYC).", "r²SCAN single point, 9 runs: from 9 s (8 atoms, 72 k-points, spin-polarised) to 26 s (16 atoms, 128 k-points, spin-polarised, light settings) on 4 vCPUs, summing to 2.4 min.", "r²SCAN single point (16 atoms, 128 k-points, spin-polarised, light settings): 13 s on 16 vCPUs (AMD EPYC).", "r²SCAN relaxation (8 atoms, 288 k-points, 5 steps): 14 s on 4 vCPUs (AMD EPYC).", "r²SCAN relaxation (8 atoms, 768 k-points, 4 steps): 12 s on 16 vCPUs (AMD EPYC).", "r²SCAN single point with band energies (8 atoms, 392 k-points, bands at 198 k-points): 26 s on 4 vCPUs (AMD EPYC).", "r²SCAN single point with density of states (8 atoms, 200 k-points, 1,600-point k-mesh for the density of states): 23 s on 4 vCPUs (Intel Xeon).", "r²SCAN+SOC single point with density of states (8 atoms, 200 k-points, 1,600-point k-mesh for the density of states): 16 s on 16 vCPUs (AMD EPYC).", "Together these used 26 vCPU-minutes."]}}